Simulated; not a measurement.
{"title": "First ligand exchange, on hydroxylated monoclinic ZrO₂(001), with 7.5 bridging OH per nm²: HfCl₄ binds at O–H and loses Cl as HCl", "sort": "first ligand exchange", "process": "Steps of this sort occur in a precursor's half-cycle of atomic layer deposition. These molecules and this surface are one of many combinations that were calculated for comparison, and need not be a working process.", "equation": "O–H* + HfCl₄ → O–HfCl₃* + HCl", "notation": "A star marks what is bound to the surface.", "surface": "hydroxylated monoclinic ZrO₂(001), with 7.5 bridging OH per nm²", "molecules": ["HfCl₄, hafnium tetrachloride", "HCl, hydrogen chloride"], "series": [{"series": "on several surfaces: HfCl₄ binds at X–H and loses Cl as HCl", "what_changes": "the surface", "here": "hydroxylated monoclinic ZrO₂(001), with 7.5 bridging OH per nm²"}, {"series": "on hydroxylated monoclinic ZrO₂(001), with 7.5 bridging OH per nm²: MCl₄ binds at O–H and loses Cl as HCl", "what_changes": "the central atom M", "here": "Hf"}, {"series": "on hydroxylated monoclinic ZrO₂(001), with 7.5 bridging OH per nm²: HfL₄ binds at O–H and loses L as HL", "what_changes": "the ligand L", "here": "Cl"}], "method": {"slab": "The slab was cut from the bulk crystal, with 4 trilayers, of which the lowest is held. Water was split on it, at places that were sought with the learned potential PET-MAD and ranked in r²SCAN+rVV10. Its back has the same ending, which is held too. The cell has r²SCAN+rVV10's own lattice constants. For this record DFT relaxed all but the 36 held atoms of the slab's 120 (Zr₃₂H₁₆O₇₂), in a periodic cell of 10.26 by 10.46 Å at 90° (1.07 nm²) that is 30 Å high.", "dft": "Plane-wave PAW DFT in our DFT code, with a cutoff of 540 eV (around which the plane waves fade out), the Γ point alone, Gaussian smearing of 0.01 eV and a dipole correction. Each gas is one molecule in a box, at the same cutoff. Structures were converged on r²SCAN+rVV10's own forces, to 0.03 eV/Å unless a doubt says otherwise, by our optimiser, in which a learned potential only chooses the next point. Each energy is then a single point with a search for lower electronic states, magnetic ones included. The values in HSE06-D3(BJ), rev-vdW-DF2, RPBE and ωB97M-V are such single points on r²SCAN+rVV10's structures, and not those methods' own minima or saddles. RPBE has no dispersion term, so can put a state that dispersion binds, as it does a large adsorbed molecule, far too high.", "search": "Paths were searched with the potential PET-MAD (PET-MAD-S 1.6, learned from r²SCAN without spin), with D3(BJ) added. From 28 choices of reacting atoms it relaxed 194 poses with the bonds half made, tried to climb from 34 of them to saddles, and drove the bonds from 20 other starts, and found 15 paths, repeats included. The choices were of these sorts: at an OH bonded to two Zr, with that group's own hydrogen; at an OH bonded to two Zr, with the proton of a neighbour, an OH bonded to two Zr; at an O atom bonded to two Zr, with the proton of a neighbour, an OH bonded to two Zr; at an OH bonded to two Zr, with that group's own hydrogen, from a start that also touches an OH bonded to two Zr; at an OH bonded to two Zr, with that group's own hydrogen, from a start that also touches an O atom bonded to two Zr. A second learned potential made 152 further searches for saddles and relaxed 200 poses of the adsorbed gas. 6 of the lowest paths were then tried in DFT. The record gives one that runs downhill from the gas if there is one, and otherwise the lowest, preferring those without side reactions. Each saddle has a negative curvature in DFT, and was followed down on both sides. A lower path, or another reaction altogether, may exist. Any barrier between the gas and the path's start wasn't searched for in DFT.", "zero_point_terms": "They are harmonic, from the vibrations of 12 atoms at and around the reacting bonds, with all the others held. Each is for r²SCAN+rVV10's own states, and needn't suit a method whose value is between others.", "warnings": "The optimiser's points go through the program's interface for dynamics, which can warn of a trajectory's energy whenever the search jumps to an unrelated structure. A real change of electronic state at a given structure shows against its single point, and is then listed as a doubt."}, "known_errors": ["This sort of step missed our check against measurements. Against 4 measured apparent activation energies, of silanes with silica's OH and of water with Al–CH₃, with zero-point terms added, r²SCAN+rVV10 was off by 0.27 eV on average (31% of their mean size), and too low in 2. On the same structures the error was 0.26 eV (30%) in HSE06-D3(BJ), 0.28 eV (33%) in rev-vdW-DF2, 0.48 eV (56%) in RPBE. Of 5 differences over 0.3 eV between those cases, r²SCAN+rVV10 had the right sign in 3, and was off by 0.45 eV (55%) on average. One reference was measured in supercritical CO₂, and one is our slope through two measured rates. No barrier of a metal precursor, or on a nitride, was checked. As a rough test of energies, one molecule's ligand exchanges in r²SCAN+rVV10 released this share of a whole cycle's measured heat, which includes the film's condensation: 72% for Al₂O₃.", "In 97 random steps of this kind, searched with one potential, a second search with twice the tries found a path more than 0.1 eV lower, or one with no barrier, in 16, where barriers averaged 0.9 eV. Three slower ones hadn't ended, and neither search can find a mechanism that wasn't among its routes.", "On our structures, mostly of non-metals, VASP's single points repeated 133 of r²SCAN+rVV10's barriers to 0.008 eV on average (1% of their mean size), and 159 reaction energies to 0.012 eV (1%). A finer k-mesh moved such values by under 0.01 eV on average (under 1%), and by 0.17 eV at most.", "Energies are electronic ones, extrapolated to no smearing, with no zero-point, thermal or entropy terms and no spin–orbit coupling. They hold for this slab and coverage, and the slab's size wasn't varied for this case."], "doubts": ["Some of these results are doubtful; see the notes after them."], "reacting_bonds": {"site_and_mechanism": "at an OH bonded to two Zr, with that group's own hydrogen, from a start that also touches an OH bonded to two Zr", "bonds_to_form": ["H117–Cl122", "Hf121–O114"], "bonds_to_break": ["O114–H117"], "pairs_that_the_search_drew_together": ["Hf121–O103"], "bonds_free_to_break_or_stay": ["Hf121–Cl122"]}, "outcome": "One saddle was found on the path.", "values": [{"quantity": "barrier, for a later part of the step", "definition": "The energy of the saddle less that of the adsorbed complex. The path itself starts 0.11 eV above the latter, and no barrier between those two was calculated.", "eV": null}, {"quantity": "saddle's energy from the gas, for a later part of the step", "definition": "The energy of the saddle less that of the reactants apart. It's negative where the saddle lies below the gas's level.", "eV": null}, {"quantity": "reverse barrier, for a part of the step", "definition": "The energy of the saddle less that of the path's end.", "eV": null}, {"quantity": "adsorption energy", "definition": "The energy of the adsorbed complex less that of the reactants apart. It's negative where the gas binds, before it reacts. Only places near the reacting sites were searched.", "eV": {"r²SCAN+rVV10": -2.75, "HSE06-D3(BJ)": -2.99, "rev-vdW-DF2": -2.29, "RPBE": -0.59, "ωB97M-V": -2.97}, "agreement": "The slab's 4 methods with dispersion agree on the sign, and span 0.70 eV, or 25% of r²SCAN+rVV10's value. RPBE, without dispersion, has the same sign as r²SCAN+rVV10.", "zero_point_term_to_add_eV": {"r²SCAN+rVV10": 0.03}}, {"quantity": "reaction energy", "definition": "The energy of the products apart less that of the reactants apart. It's negative where the step releases energy. The surface after was relaxed from this path's end, and may not be in its lowest form.", "eV": {"r²SCAN+rVV10": -1.59, "HSE06-D3(BJ)": -1.81, "rev-vdW-DF2": -1.27, "RPBE": 0.11, "ωB97M-V": -1.76}, "agreement": "The slab's 4 methods with dispersion agree on the sign, and span 0.54 eV, or 34% of r²SCAN+rVV10's value. RPBE, without dispersion, has the opposite sign to r²SCAN+rVV10.", "zero_point_term_to_add_eV": {"r²SCAN+rVV10": -0.09}}, {"quantity": "reaction energy to the lowest product found", "definition": "The same equation's energy, to the lowest product of a separate search over sites and conformers, which a learned potential proposed and DFT relaxed. No path to that product was calculated. This case's series take this value. Its route or site, before it relaxed: at an OH bonded to two Zr, with that group's own hydrogen. In it O103 is bonded to Hf121, Zr94 and Zr99; Hf121 is bonded to O103, O105, O114, Cl124, Cl125 and Cl122.", "eV": {"r²SCAN+rVV10": -2.08, "HSE06-D3(BJ)": -2.29, "rev-vdW-DF2": -1.76, "RPBE": -0.58, "ωB97M-V": -2.31}, "agreement": "The slab's 4 methods with dispersion agree on the sign, and span 0.55 eV, or 26% of r²SCAN+rVV10's value. RPBE, without dispersion, has the same sign as r²SCAN+rVV10."}, {"quantity": "reaction energy before anything leaves", "definition": "The energy of the path's end less that of the reactants apart.", "eV": {"r²SCAN+rVV10": -2.14, "HSE06-D3(BJ)": -2.34, "rev-vdW-DF2": -1.71, "RPBE": 0.27, "ωB97M-V": -2.26}, "agreement": "The slab's 4 methods with dispersion agree on the sign, and span 0.63 eV, or 29% of r²SCAN+rVV10's value. RPBE, without dispersion, has the opposite sign to r²SCAN+rVV10.", "zero_point_term_to_add_eV": {"r²SCAN+rVV10": -0.04}}, {"quantity": "desorption energy of what leaves", "definition": "The energy of the products apart less that of the path's end. It includes the surface's relaxation afterwards, and no barrier to it was searched for.", "eV": {"r²SCAN+rVV10": 0.55, "HSE06-D3(BJ)": 0.52, "rev-vdW-DF2": 0.44, "RPBE": -0.16, "ωB97M-V": 0.5}, "agreement": "The slab's 4 methods with dispersion agree on the sign, and span 0.11 eV, or 20% of r²SCAN+rVV10's value. RPBE, without dispersion, has the opposite sign to r²SCAN+rVV10.", "zero_point_term_to_add_eV": {"r²SCAN+rVV10": -0.05}}], "notes": ["No rate is given, since the barrier or the vibrations that were calculated don't support one."], "states": {"about": "All of these are r²SCAN+rVV10's, unless a key names another method. An atom's number is its place in the cell, and a bonded neighbour is any atom within about 1.3 times the sum of the covalent radii, which at a saddle can be a mere contact. Energies count from the surface before the step, with any arriving gas far away. An imaginary wavenumber is from DFT's curvature along a direction that the optimiser's model gave, so its size is a lower limit. Stiff vibrations are the harmonic ones above 1300 cm⁻¹, of the atoms around the reacting bonds alone. A slab's gap and edges are those of the whole thin slab at its k-points, surface states and underside included, so they aren't the material's own. Where a molecule has no bound empty level, its LUMO is a state of its box. The dipole is the whole cell's, and is positive where its positive end is on top.", "in_order": [{"state": "the surface before the step", "is": "a minimum", "lengths_Å": {"O114–H117": 0.96}, "stiff_vibrations_per_cm": [3573, 3840], "bonded_neighbours_Å": {"O103": "H110 0.97, Zr99 2.17, Zr94 2.20", "O114": "H117 0.96, Zr97 2.16, Zr94 2.22", "H117": "O114 0.96"}, "bader_charges_e": {"O103": -1.32, "O114": -1.28, "H117": 0.6}, "gap_eV": {"r²SCAN+rVV10": 4.4, "HSE06-D3(BJ)": 5.53}, "band_edges_from_the_vacuum_eV": {"r²SCAN+rVV10": {"highest_filled": -7.09, "lowest_empty": -2.69}, "HSE06-D3(BJ)": {"highest_filled": -7.85, "lowest_empty": -2.32}}, "dipole_e_Å": -0.02}, {"state": "the arriving gas", "is": "a molecule of HfCl₄", "lengths_Å": {"Hf121–Cl122": 2.3}, "bonded_neighbours_Å": {"Hf121": "Cl123 2.30, Cl122 2.30, Cl124 2.30, Cl125 2.30", "Cl122": "Hf121 2.30"}, "bader_charges_e": {"Hf121": 2.39, "Cl122": -0.6}, "homo_lumo_gap_eV": {"r²SCAN+rVV10": 5.88, "HSE06-D3(BJ)": 6.82}}, {"state": "the adsorbed complex", "is": "a minimum off the path, the lowest that was found with the gas whole, which may lie at another site", "energy_eV": -2.75, "lengths_Å": {"Hf121–Cl122": 2.36, "Hf121–O106": 2.05, "Hf121–O115": 2.29}, "stiff_vibrations_per_cm": [3443, 3820], "bonded_neighbours_Å": {"O106": "Hf121 2.05, Zr100 2.11, Zr96 2.13", "O115": "H118 0.97, Hf121 2.29, Zr100 2.31, Zr95 2.43", "Hf121": "O106 2.05, O115 2.29, Cl122 2.36, Cl125 2.38, Cl124 2.48, Cl123 2.51", "Cl122": "Hf121 2.36"}, "bader_charges_e": {"O106": -1.32, "O115": -1.32, "Hf121": 2.55, "Cl122": -0.65, "sum over the atoms from the gas": -0.1}, "gap_eV": {"r²SCAN+rVV10": 4.23, "HSE06-D3(BJ)": 5.32}, "dipole_e_Å": -0.63, "other_bonds_since_the_reactants": "Zr98–Cl124, Zr100–Cl123, O106–Hf121 and O115–Hf121 formed"}, {"state": "the path's start", "is": "a minimum", "energy_eV": -2.64, "lengths_Å": {"H117–Cl122": 3.24, "Hf121–O114": 2.11, "O114–H117": 0.97, "Hf121–O103": 2.37, "Hf121–Cl122": 3.09}, "other_bonds_since_the_reactants": "Zr97–Cl122, Zr99–Cl125 and O105–Hf121 formed"}, {"state": "the saddle", "is": "a saddle", "energy_eV": -1.54, "lengths_Å": {"H117–Cl122": 1.44, "Hf121–O114": 2.03, "O114–H117": 1.42, "Hf121–O103": 2.25, "Hf121–Cl122": 3.45}, "angles_deg": {"O114–H117–Cl122": 151, "Hf121–Cl122–H117": 43, "H117–O114–Hf121": 96, "Cl122–Hf121–O114": 53}, "imaginary_wavenumber_per_cm": 521, "stiff_vibrations_per_cm": [1327, 3581], "bonded_neighbours_Å": {"O103": "H110 0.97, Hf121 2.25, Zr94 2.27, Zr99 2.30", "O114": "Hf121 2.03, Zr97 2.18, Zr94 2.39", "H117": "Cl122 1.44", "Hf121": "O114 2.03, O105 2.06, O103 2.25, Cl124 2.34, Cl125 2.48, Cl123 2.48", "Cl122": "H117 1.44, Zr97 2.92"}, "bader_charges_e": {"O103": -1.31, "O114": -1.29, "H117": 0.46, "Hf121": 2.58, "Cl122": -0.52}, "gap_eV": {"r²SCAN+rVV10": 4.17, "HSE06-D3(BJ)": 5.19}, "dipole_e_Å": -0.68, "other_bonds_since_the_reactants": "Zr94–Cl123, Zr97–Cl122, Zr99–Cl125 and O105–Hf121 formed"}, {"state": "the path's end", "is": "a minimum", "energy_eV": -2.14, "lengths_Å": {"H117–Cl122": 1.33, "Hf121–O114": 1.96, "O114–H117": 3.37, "Hf121–O103": 2.23, "Hf121–Cl122": 3.89}, "stiff_vibrations_per_cm": [2278, 3572], "bonded_neighbours_Å": {"O103": "H110 0.97, Hf121 2.23, Zr99 2.26, Zr94 2.30", "O114": "Hf121 1.96, Zr97 2.13, Zr94 2.23", "H117": "Cl122 1.33", "Hf121": "O114 1.96, O105 2.06, O103 2.23, Cl124 2.41, Cl123 2.46, Cl125 2.50", "Cl122": "H117 1.33, Zr97 3.14"}, "bader_charges_e": {"O103": -1.31, "O114": -1.28, "H117": 0.37, "Hf121": 2.58, "Cl122": -0.41}, "gap_eV": {"r²SCAN+rVV10": 4.27, "HSE06-D3(BJ)": 5.38}, "dipole_e_Å": -0.51, "other_bonds_since_the_reactants": "Zr97–Cl122, Zr99–Cl125 and O105–Hf121 formed"}, {"state": "the surface after the step", "is": "a minimum", "lengths_Å": {"Hf121–O114": 1.97, "Hf121–O103": 2.29}, "stiff_vibrations_per_cm": [3593], "bonded_neighbours_Å": {"O103": "H110 0.97, Zr99 2.25, Zr94 2.29, Hf121 2.29", "O114": "Hf121 1.97, Zr97 2.11, Zr94 2.20", "Hf121": "O114 1.97, O105 2.07, O103 2.29, Cl124 2.35, Cl123 2.45, Cl125 2.51"}, "bader_charges_e": {"O103": -1.31, "O114": -1.28, "Hf121": 2.57}, "gap_eV": {"r²SCAN+rVV10": 4.31, "HSE06-D3(BJ)": 5.41}, "band_edges_from_the_vacuum_eV": {"r²SCAN+rVV10": {"highest_filled": -8.09, "lowest_empty": -3.78}, "HSE06-D3(BJ)": {"highest_filled": -8.84, "lowest_empty": -3.43}}, "dipole_e_Å": -0.64, "other_bonds_since_the_reactants": "Zr99–Cl125 and O105–Hf121 formed"}, {"state": "the leaving gas", "is": "a molecule of HCl", "lengths_Å": {"H117–Cl122": 1.28}, "stiff_vibrations_per_cm": [2970], "bonded_neighbours_Å": {"H117": "Cl122 1.28", "Cl122": "H117 1.28"}, "bader_charges_e": {"H117": 0.29, "Cl122": -0.29}, "homo_lumo_gap_eV": {"r²SCAN+rVV10": 7.77, "HSE06-D3(BJ)": 8.29}}]}, "structures": {"about": "Positions in Å of the reacting groups and the atoms that hold them, with the vacuum along +z. The slab is periodic in its plane, so two bonded atoms may be printed a cell apart. The minima and saddles are r²SCAN+rVV10's.", "the path's start": "Zr94 1.74 2.68 15.61; Zr97 3.92 5.51 15.94; Zr99 -1.46 5.51 15.96; O103 0.56 4.48 16.26; O105 2.18 6.36 16.77; H110 0.98 5.23 15.80; O114 2.90 3.86 17.23; H117 3.43 3.19 17.68; Hf121 1.58 5.11 18.30; Cl122 4.48 6.18 18.38; Cl123 0.45 2.96 18.73; Cl124 2.02 5.48 20.56; Cl125 -0.49 6.42 18.41", "the saddle": "Zr94 1.77 2.68 15.67; Zr97 3.85 5.47 15.87; Zr99 -1.50 5.54 15.96; O103 0.56 4.54 16.17; O105 2.28 6.47 16.90; H110 0.88 5.26 15.60; O114 2.99 4.01 17.24; H117 4.02 4.45 18.11; Hf121 1.50 5.03 18.15; Cl122 4.88 5.49 18.60; Cl123 0.41 2.82 18.44; Cl124 2.05 5.38 20.40; Cl125 -0.58 6.37 18.39", "the path's end": "Zr94 1.78 2.69 15.63; Zr97 3.84 5.42 15.89; Zr99 -1.50 5.54 15.97; O103 0.50 4.52 16.17; O105 2.29 6.45 16.89; H110 0.85 5.23 15.60; O114 2.88 3.96 17.10; H117 4.05 6.18 19.35; Hf121 1.52 4.96 18.10; Cl122 5.05 6.55 18.55; Cl123 0.37 2.85 18.60; Cl124 2.46 5.43 20.26; Cl125 -0.52 6.37 18.42"}, "notes_on_the_results": {"doubts": ["At the path's start Hf121–Cl122 parted already. No saddle was located for that, and one may lie higher.", "Another proposed path, which might be lower, came to nothing in DFT. It reacted in another way first."]}, "run_times": ["search for the step's paths with the learned potential PET-MAD and D3(BJ) (125 atoms): 4,551 s on 16 vCPUs (AMD EPYC).", "first guesses at the step's saddles with the learned potential PET-MAD and D3(BJ) (125 atoms): 611 s on 16 vCPUs (AMD EPYC).", "searches for saddles and their ends with a learned potential, and not DFT, 3 runs (125 atoms): 23 to 227 s each on one shared H100.", "turning groups about their bonds, with no energies: 4 s on 4 vCPUs (AMD EPYC).", "relaxations with a learned potential, and not DFT, 2 runs (123 to 125 atoms): 41 to 58 s each on one shared H100.", "checks of the proposed structures with the learned potential PET-MAD and D3(BJ), 2 runs (125 atoms): 24 to 581 s each on 8 vCPUs (AMD EPYC).", "r²SCAN+rVV10 relaxation in our DFT code, with the learned potential PET-MAD choosing the steps, 8 runs (120 to 125 atoms): 36 to 115 s each on 16 vCPUs (AMD EPYC).", "r²SCAN+rVV10 single point in our DFT code, with a search for lower electronic states, 11 runs (120 to 125 atoms): 71 to 171 s each on 16 vCPUs (AMD EPYC, Intel Xeon).", "r²SCAN+rVV10 relaxation of a molecule in our DFT code, with the learned potential PET-MAD choosing the steps, 2 runs (2 to 5 atoms): 10 to 17 s each on 8 vCPUs (AMD EPYC).", "r²SCAN+rVV10 single point of a molecule in our DFT code, with a search for lower electronic states, 2 runs (2 to 5 atoms): 13 to 31 s each on 8 vCPUs (AMD EPYC).", "r²SCAN+rVV10 search for saddles and their ends in our DFT code, with the learned potential PET-MAD choosing the steps (125 atoms): 8,620 s on 16 vCPUs (AMD EPYC).", "search for the lowest product with the learned potential PET-MAD and D3(BJ) (125 atoms): 415 s on 16 vCPUs (Intel Xeon).", "rev-vdW-DF2 single point in our DFT code, with a search for lower electronic states, 2 runs (120 to 123 atoms): 46 to 50 s each on 16 vCPUs (AMD EPYC).", "RPBE single point in our DFT code, with a search for lower electronic states, 2 runs (120 to 123 atoms): 28 to 32 s each on 16 vCPUs (AMD EPYC).", "HSE06-D3(BJ) single point in our DFT code, with a search for lower electronic states (123 atoms): 18 s on one H200.", "ωB97M-V single point in our DFT code, with a search for lower electronic states, 2 runs (120 to 123 atoms): 39 to 40 s each on one H200.", "rev-vdW-DF2 single point of a molecule in our DFT code, with a search for lower electronic states, 2 runs (2 to 5 atoms): 10 to 22 s each on 8 vCPUs (AMD EPYC).", "RPBE single point of a molecule in our DFT code, with a search for lower electronic states, 2 runs (2 to 5 atoms): 5 to 8 s each on 8 vCPUs (AMD EPYC).", "HSE06-D3(BJ) single point of a molecule in our DFT code, with a search for lower electronic states, 2 runs (2 to 5 atoms): 10 to 24 s each on 8 vCPUs (AMD EPYC).", "ωB97M-V single point of a molecule in our DFT code, with a search for lower electronic states, 2 runs (2 to 5 atoms): 25 to 49 s each on 8 vCPUs (AMD EPYC).", "HSE06-D3(BJ) single point in our DFT code, with a search for lower electronic states (120 atoms): 15 s on one H100.", "rev-vdW-DF2 single points on 4 structures in our DFT code, with a search for lower electronic states (125 atoms): 228 s on 16 vCPUs (AMD EPYC).", "RPBE single points on 4 structures in our DFT code, with a search for lower electronic states (125 atoms): 200 s on 16 vCPUs (AMD EPYC).", "HSE06-D3(BJ) single points on 4 structures in our DFT code, with a search for lower electronic states (125 atoms): 69 s on one H200.", "ωB97M-V single points on 4 structures in our DFT code, with a search for lower electronic states (125 atoms): 167 s on one H200.", "r²SCAN+rVV10 force constants by finite differences in our DFT code, 5 runs (120 to 125 atoms): 372 to 597 s each on 16 vCPUs (AMD EPYC).", "r²SCAN+rVV10 force constants by finite differences in our DFT code, 2 runs (2 to 5 atoms): 22 to 82 s each on 8 vCPUs (AMD EPYC)."]}